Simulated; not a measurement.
{"property": "capture of carriers at a defect's level", "host": "θ-Al₂O₃", "formula": "Al2O3", "space_group": "C2/m", "defect": "Hf on a site of Al", "symbol": "Hf_Al", "level": "(+1/0)", "lies_on": "site 2 of Al's 2 kinds (6 O at a mean 1.93 Å in the crystal)", "series": ["Capture at the levels of Hf_Al in θ-Al₂O₃", "Capture at the (+1/0) level of Hf_Al in θ-Al₂O₃, alone and with a neighbouring defect", "Capture at the (+1/0) level of defects on a site of Al in θ-Al₂O₃", "Capture at the (+1/0) level of Hf on a cation's site, in several hosts"], "method": "Every value is calculated by DFT, and not measured, in our plane-wave PAW DFT code. Each is under its method's name: the screened hybrid HSE06; DD-r²SCAN, which is r²SCAN with a share of 1/ε∞ = 0.332 of unscreened exact exchange; the middle-range hybrid HISS; or plain r²SCAN, whose gap is too narrow. The cell has 190 sites, on r²SCAN's lattice, with one mean-value k-point and smooth cutoffs centred on 510 eV (HSE06 and HISS) and 540 eV (DD-r²SCAN and r²SCAN). Each charge's start came from a search of many sites, shapes and spins in r²SCAN and HSE06, on an earlier build. HSE06 relaxed those starts. To find two states that a downhill path joins, one charge's structure is then given the other charge and relaxed. Each method relaxed both states at those spins, and followed each along the line through the minima, with closed shells kept unpolarised. Lower electronic states were searched for at both minima's structures, and not at the other points. The points take a looser SCF tolerance than the default, which moved a test's energy by under 0.2 meV. Where the carrier leaves its orbital on the defect, the difference of the two curves is extended as a straight line. Levels have Kumagai and Oba's correction (Phys. Rev. B 89, 195205), and count from that method's own band edges. The ions beyond the cell are added, as a second vibration that a point charge displaces, to the relaxation energies, Huang–Rhys factors, light, barriers and cross-sections. Cross-sections follow Alkauskas, Yan and Van de Walle (Phys. Rev. B 90, 075202), on each method's anharmonic curves. All take HSE06's electron–phonon coupling with the bands within 26 meV of the edge, uncorrected for the cell's charge, and a point charge's Sommerfeld factor at HSE06's harmonic mean mass. That analysis is by our own code. There is no spin–orbit coupling, dispersion term, vibrational entropy or narrowing of the gap by vibrations.", "lab_check": {"result": "This kind missed most of the marks that were set before it was compared with measurements. Only its levels passed. The figures are HSE06's, mostly for Si, Ge and GaN, and no gate oxide or silicon nitride was checked.", "levels": "Passed in HSE06 and DD-r²SCAN, and missed in the other two. 55 of 57 were found, and missed by 0.13 eV on average (10% of the gap), and by up to 0.67. DD-r²SCAN's missed by 0.13, HISS's by 0.18 and r²SCAN's by 0.28. Differences within a host missed by 0.14 eV, which is 90% of their mean size, though those over 0.2 eV had the right sign in 93% of pairs. The only three in oxides (Ga₂O₃ and ZnO) were all about 0.4 eV too shallow (34 to 71% of their depth). HSE06's gaps of GaN and AlN are 8% too narrow, and the other hybrids' 5 to 16% too wide. Oxides' gaps may be further off.", "relaxation_energies": "Missed. 20 were too large by 0.17 eV on average (53% of the measured mean), as an offset and not a factor, and the other hybrids' were larger still. In GaN about 0.07 eV of that comes from how the measured ones are defined. Changes within a host were good to 28%, and those over 0.1 eV had the right sign in 96% of pairs. Ten phonon energies were 37% too low, largely as they leave out the ions beyond the cell.", "light": "Missed. All 16 energies were too low, by 0.45 eV on average (17%; DD-r²SCAN's missed by 12% and HISS's by 11%) and by up to 1.3 in ZnO, though changes over 0.2 eV within a host all had the right sign. Ten widths in GaN were within 11% on average, but their order was unreliable.", "cross_sections": "Missed badly. 30 of 44 got a value. The 16 that release under three times their relaxation energy were off by a median factor of 10, and by up to 10⁵. The other 14 were off by a median factor of about 6,000, and by up to 10¹⁰ or more, nearly all too low, as were all 7 at attractive centres.", "barriers": "Missed. The cross-sections' own had a value for only 11, which missed by 0.02 eV on average, or as much as their size. Of the 16 classical barriers on the curves, 8 were under 0.1 eV, and the rest were 0.12 to 2.3 eV. So a high barrier or a small cross-section here doesn't show that the real capture is slow."}, "known_error": "A random sample, of 69 levels of 25 defects, was repeated in HSE06 in a cell about twice as large, at one k-point. In gaps over 2 eV the levels moved by 0.3% of the gap on average, the relaxation energies by 1.5% of their mean and the barriers by 5% of theirs. In narrower gaps those were 1.3%, 7% and 27%, the last mostly in a few cases. Cross-sections typically moved under twofold, but at worst by over 10⁵ (in Ge). By the later, fuller set of those repeats, about one in nine distances between the minima, and one in seven Huang–Rhys factors, moved by 10% or more. Searching 26 crossings in all coordinates changed their barriers by about 20% of their mean, and lowered 5 by over 0.1 eV. In a small cell, VASP's HSE06 repeated 172 sums of the two relaxation energies to 0.3% of their mean in the wider gaps, and to 0.5% in the narrower. In one more it ended in another electronic state, and was 55% higher. A barrier that rests on an extended curve is rough. Searching 61 defects again, with three times the random moves, found a lower state at 7 of their 183 stable charges (4%).", "definitions": "Q is the mass-weighted distance along the straight line from the higher charge's minimum (x = 0) to the lower's (x = 1). A charge's relaxation energy is its energy at the other's structure above its own minimum. Its phonon energy is from the cell's curvature along Q about that minimum, and its Huang–Rhys factor counts the phonons in its relaxation. A barrier on the curves is the least classical energy at which the two states meet, with the carrier at its band's edge. Tunnelling or a crossing off the line can make a real activation energy far lower, and a repulsive centre's field adds to it. Marcus's is (released − λ)²/4λ, for the mean relaxation energy λ, where the two are within twofold. A capture is inverted if it releases more than the final charge's relaxation energy. Light's energies are vertical ones, between the level and that band's edge. They're given where they lie in the gap and both charges keep the carrier on the defect, and don't show that it glows. A width is at half height, for a Gaussian. It takes one vibration along the line for all those in the cell, and so is narrower than they would give wherever soft and stiff ones both take part. A cross-section is for direct capture by many phonons alone, into one final structure, and is the coefficient over √(3kT/m), with the density-of-states mass. It leaves out capture through excited or hydrogen-like states, other vibrations, Auger capture and light, so a real one can be far larger. The carrier is taken to be in its band, though many oxides trap holes by themselves. A host's atom between the sites, with an empty site beside it, has sometimes just swung aside by about 1 Å, with its bonds whole. A small v is a vacancy.", "band_gap_eV": {"HSE06": 6.58, "DD-r²SCAN": 8.65, "HISS": 7.84, "r²SCAN": 5.57}, "level_above_valence_band_eV": {"HSE06": 5.66, "DD-r²SCAN": 6.85, "HISS": 6.45, "r²SCAN": 4.76}, "distance_between_the_minima_u½Å": {"HSE06": 2.89, "DD-r²SCAN": 2.78, "HISS": 2.62, "r²SCAN": 2.95}, "longest_move_of_an_atom_Å": {"HSE06": 0.17, "DD-r²SCAN": 0.18, "HISS": 0.18, "r²SCAN": 0.17}, "part_of_each_relaxation_energy_from_ions_beyond_the_cell_eV": 0.37, "states": [{"charge": 1, "net_spin_μB": 0, "structure_in_HSE06": "One Hf lies on a 6-fold site of Al, with 6 O at 2.00 to 2.14 Å.", "relaxation_energy_eV": {"HSE06": 1.74, "DD-r²SCAN": 1.71, "HISS": 1.64, "r²SCAN": 1.77}, "phonon_energy_meV": {"HSE06": 37, "DD-r²SCAN": 38, "HISS": 39, "r²SCAN": 37}, "Huang_Rhys_factor": {"HSE06": 41.0, "DD-r²SCAN": 39.0, "HISS": 36.0, "r²SCAN": 42.0}}, {"charge": 0, "net_spin_μB": 1, "structure_in_HSE06": "One Hf lies on a 6-fold site of Al, with 6 O at 2.04 to 2.26 Å.", "relaxation_is_a_rough_one_from_an_extended_curve_in": "HSE06 and r²SCAN", "relaxation_energy_eV": {"HSE06": 1.35, "DD-r²SCAN": 1.36, "HISS": 1.33, "r²SCAN": 1.32}, "phonon_energy_meV": {"HSE06": 35, "DD-r²SCAN": 36, "HISS": 37, "r²SCAN": 35}, "Huang_Rhys_factor": {"HSE06": 32.0, "DD-r²SCAN": 31.0, "HISS": 29.0, "r²SCAN": 31.0}}], "electron_capture": {"reaction": "Hf_Al(+1) + e⁻ → Hf_Al(0)", "centre": "attractive", "energy_released_eV": {"HSE06": 0.91, "DD-r²SCAN": 1.8, "HISS": 1.38, "r²SCAN": 0.8}, "barrier_rests_on_an_extended_curve_in": "HSE06 and r²SCAN", "barrier_on_the_curves_eV": {"HSE06": 0.04, "DD-r²SCAN": 0.05, "HISS": 0.0, "r²SCAN": 0.07}, "Marcus's_barrier_eV": {"HSE06": 0.06, "DD-r²SCAN": 0.01, "HISS": 0.0, "r²SCAN": 0.09}, "emitted_light_eV": {"DD-r²SCAN": 0.44, "HISS": 0.06}, "absorbed_light_that_frees_the_carrier_eV": {"HSE06": 2.65, "DD-r²SCAN": 3.51, "HISS": 3.02, "r²SCAN": 2.58}, "doubts_on_the_cross_section": "A value over 1.1e-13 cm² passes what s-wave scattering allows at 300 K, so it only shows that the capture is very fast.", "direct_multiphonon_cross_section_at_300_K_cm²": {"HSE06": 2.9e-13, "DD-r²SCAN": 3.9e-13, "HISS": 1e-12, "r²SCAN": 1.5e-13}, "its_range_among_the_hybrids_in_decades": 0.5, "in_HSE06": {"coupling_eV_per_u½Å": 0.097, "coupling_taken_at": "Hf_Al(0)", "Sommerfeld_factor_at_300_K": 12.0, "coefficient_at_300_K_cm³_per_s": 5.5e-06, "cross_section_cm²": {"150 K": 5e-13, "450 K": 2.2e-13}, "its_activation_energy_near_300_K_eV": -0.02}}, "hole_capture": {"reaction": "Hf_Al(0) + h⁺ → Hf_Al(+1)", "centre": "neutral", "energy_released_eV": {"HSE06": 5.66, "DD-r²SCAN": 6.85, "HISS": 6.45, "r²SCAN": 4.76}, "barrier_on_the_curves_eV": {"DD-r²SCAN": "over 2.5", "HISS": "over 2.5"}, "Marcus's_barrier_eV": {"HSE06": "over 2.5", "DD-r²SCAN": "over 2.5", "HISS": "over 2.5", "r²SCAN": 1.67}, "emitted_light_eV": {"HSE06": 3.93, "DD-r²SCAN": 5.14, "HISS": 4.81, "r²SCAN": 2.99}, "its_width_at_0_K_eV": {"HSE06": 0.72, "DD-r²SCAN": 0.72, "HISS": 0.71, "r²SCAN": 0.72}, "absorbed_light_that_frees_the_carrier_eV": {"DD-r²SCAN": 8.21, "HISS": 7.78}, "doubts_on_the_cross_section": "In HSE06 the capture releases over three times its relaxation energy, where one vibration gives far too little, and other routes usually take over.", "direct_multiphonon_cross_section_at_300_K_cm²": {"HSE06": "under 1e-24", "DD-r²SCAN": "under 1e-24", "HISS": "under 1e-24", "r²SCAN": "under 1e-24"}, "in_HSE06": {"coupling_eV_per_u½Å": 0.0099, "coupling_taken_at": "Hf_Al(0)", "Sommerfeld_factor_at_300_K": 1.0}}, "agreement_between_methods": {"the_level_lies": {"in the gap's upper half": "HSE06, DD-r²SCAN, HISS and r²SCAN"}, "the_lower_barrier_on_the_curves_is": {"the electron's": "HSE06, DD-r²SCAN, HISS and r²SCAN"}, "the_electron's_capture_is": {"not inverted": "HSE06 and r²SCAN", "inverted": "DD-r²SCAN and HISS"}, "the_hole's_capture_is": {"inverted": "HSE06, DD-r²SCAN, HISS and r²SCAN"}, "range_of_λ_among_the_hybrids_as_percent_of_its_mean": 4}, "atoms_in_HSE06": {"orbital_that_takes_the_carrier": "By Löwdin's projections at x = 0.5 and one k-point, which can make like atoms differ, it has 64% on Hf1 (mostly d), and 2% on the half of the atoms that is furthest from the defect.", "bonds_and_near_distances_that_change_most_Å_from_+1_to_0": ["O5–Hf1 2.136 → 2.257", "O6–Hf1 2.137 → 2.258", "Al2–O2 1.904 → 1.808", "O1–Al1 1.903 → 1.808", "O7–Al5 1.915 → 1.839", "O5–Al1 2.045 → 1.989"], "columns": "atom | place at x = 0, in Å from the defect's middle | move to x = 1, in Å | moments at x = 0 and 1, in μB | Bader charges likewise", "nearest_atoms": ["Hf1 | 0.00 0.00 0.00 | -0.08 0.00 0.14 | 0.00 0.45 | 2.76 2.30", "O1 | -0.37 1.61 1.13 | -0.02 0.17 -0.03 | 0.00 0.06 | -1.58 -1.65", "O2 | -0.36 -1.61 1.13 | -0.02 -0.17 -0.03 | 0.00 0.06 | -1.58 -1.65", "O3 | 1.99 0.00 0.29 | -0.03 0.00 0.01 | 0.00 0.00 | -1.60 -1.62", "O4 | -1.96 0.00 -0.73 | -0.02 0.00 0.01 | 0.00 0.00 | -1.64 -1.65", "O5 | 0.12 1.52 -1.49 | -0.01 0.04 0.02 | 0.00 0.01 | -1.65 -1.68", "O6 | 0.12 -1.53 -1.49 | -0.01 -0.04 0.02 | 0.00 0.01 | -1.65 -1.68", "Al1 | -0.02 3.02 -0.10 | 0.02 0.03 -0.04 | 0.00 0.01 | 2.59 2.59", "Al2 | -0.02 -3.02 -0.10 | 0.01 -0.02 -0.03 | 0.00 0.01 | 2.59 2.59", "O7 | 0.98 0.00 2.98 | 0.09 0.00 0.10 | 0.00 0.07 | -1.72 -1.79", "Al3 | 0.08 -1.50 2.85 | -0.02 0.07 -0.07 | 0.00 0.09 | 2.57 2.55", "Al4 | 0.08 1.50 2.84 | -0.02 -0.07 -0.07 | 0.00 0.09 | 2.57 2.55", "Al5 | 2.85 0.00 3.38 | 0.03 0.00 0.00 | 0.00 0.01 | 2.59 2.59"]}, "curves_in_HSE06": {"columns": "x | Q in u½Å | the cell's energy in eV above its own minimum, of Hf_Al(+1) | of Hf_Al(0). Brackets mark a point that the curve leaves out, as one charge's electrons are changing their state there or before it, and a dash one that wasn't obtained.", "points": ["-1.39 | -4.02 | 2.606 | –", "-1.02 | -2.95 | 1.403 | –", "-0.67 | -1.93 | 0.601 | –", "-0.32 | -0.93 | 0.139 | (1.312)", "0.00 | 0.00 | 0.000 | (0.917)", "0.25 | 0.72 | 0.085 | 0.573", "0.50 | 1.45 | 0.340 | 0.276", "0.75 | 2.17 | 0.768 | 0.074", "1.00 | 2.89 | 1.371 | 0.000", "1.35 | 3.90 | 2.513 | 0.163", "1.66 | 4.81 | 3.834 | 0.616", "1.99 | 5.74 | 5.471 | 1.411", "2.32 | 6.71 | 7.459 | 2.607"]}, "host_crystal": {"primitive_cell_Å": ["0.0000 2.9100 0.0000", "-1.3533 0.0000 5.4554", "5.9045 -1.4550 -0.0128"], "supercell_matrix": [[4, -1, 0], [1, -1, -2], [3, 2, 1]], "nearest_image_Å": 12.9, "means_over_directions_in_r²SCAN": {"optical_permittivity": 3.01, "static_permittivity": 8.41, "mean_longitudinal_optical_phonon_meV": 105}, "masses_of_one_band_and_valley_in_HSE06": {"electron": {"density_of_states": 0.38, "harmonic_mean": 0.38}, "hole": {"density_of_states": 6.6, "harmonic_mean": 4.1}}}, "run_times": ["HSE06 relaxation and search for lower electronic states in our DFT code, 3 runs (190 atoms): 19 to 30 s each on one H100.", "HSE06 in our DFT code: both charges' relaxations, the points of both curves, and the searches for lower electronic states (190 atoms): 156 s on one H100.", "HSE06 relaxation of the perfect supercell, and band edges in the primitive cell, in our DFT code (190 atoms): 13 s on one H100.", "HSE06 electron–phonon couplings with the band edges in our DFT code (190 atoms): 120 s on one H100.", "DD-r²SCAN in our DFT code: both charges' relaxations, the points of both curves, and the searches for lower electronic states (190 atoms): 226 s on one H100.", "DD-r²SCAN relaxation of the perfect supercell, and band edges in the primitive cell, in our DFT code (190 atoms): 14 s on one H100.", "HISS in our DFT code: both charges' relaxations, the points of both curves, and the searches for lower electronic states (190 atoms): 234 s on one H100.", "HISS relaxation of the perfect supercell, and band edges in the primitive cell, in our DFT code (190 atoms): 23 s on one H100.", "r²SCAN in our DFT code: both charges' relaxations, the points of both curves, and the searches for lower electronic states (190 atoms): 627 s on 32 vCPUs (AMD EPYC 9755).", "r²SCAN relaxation of the perfect supercell, and band edges in the primitive cell, in our DFT code (190 atoms): 19 s on 32 vCPUs (AMD EPYC)."]}